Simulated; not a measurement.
{"material": "amorphous B₀.₇Hf₀.₃O₁N₀.₄₃ on GaN", "family": "amorphous insulators on GaN and silicon carbide", "design": {"channel": "GaN", "host": "B", "guest": "Hf", "share": 0.3, "nitrogen": 0.3}, "what": "one periodic stack of amorphous B₀.₇Hf₀.₃O₁N₀.₄₃ and GaN(0001), with two interfaces", "formula": "Ga120Hf16B37H18N145O59", "method": "Quenched from the melt with the learned potential PET-MAD, and partly relaxed in r²SCAN with the channel's inner planes held. The barriers use this stack's line-up, HSE06 edges for the channel, and dielectric-dependent PBE0 edges for the vibrating glass. The channel is two mirrored halves, whose backs are capped with hydrogen and face each other across a gap.", "check_against_measurements": {"summary": "Barriers for holes were compared with 18 photoemission values from three groups, mostly of simple oxides on GaN. A change of insulator within one group's values was 0.63 eV off, against 1.03 eV for predicting no change, but among the metal oxides alone it was hardly better than predicting no change. Barriers for electrons failed the same check (1.6 eV off, no better than no change), and oxynitrides, the interface's own dipole and the other properties are unchecked.", "properties": {"barrier for holes": {"bar": "missed, with an error in a change of 0.63 eV, where 0.5 was allowed and predicting no change gives 1.03", "least_change_taken_as_resolved": "0.65 eV"}}, "failed": {"barrier for electrons": "an error in a change of 1.63 eV, against a bar of 0.50 and 1.60 for predicting no change"}}, "known_limit": "Against 12 measured cases on GaN and SiC, ten of this method's conduction edges were within about 0.8 eV, as often high as low. MgO's was about 3 eV too low, and that of an oxide of Al and Ti 1.5 eV too high. So a change in the barrier for electrons between insulators was no better than predicting none.", "caveats": ["By our own rule, a cell is partly crystallised if its cations' strongest Bragg peak is over half a perfect crystal's. Glassy ones have 0.15 to 0.4 of it, and some lie between.", "The hybrid's gaps of these glasses can miss those of real films by about 2 eV either way. Silica's is 9.9 eV against a measured 8.9 (Afanas'ev and Stesmans, 2000), and MgO's barriers on GaN are 2.3 eV for holes and 0.1 for electrons, against a measured 1.2 and 2.8 (Supardan and colleagues, 2019)."], "quench_ps": 13.8, "partly_crystallised": false, "strongest_bragg_peak_of_the_cations": 0.156, "barriers_ev": {"electrons": 3.489, "holes": -0.216}, "r2scan_gap_at_one_k_point_ev": 0.927, "largest_force_left_ev_angstrom": 0.385, "structure_from_learned_potential": {"lattice_angstrom": [[9.567, 5.524, 0.0], [-9.567, 5.524, 0.0], [0.0, 0.0, 46.529]], "sites_fractional": [["Ga", 0.0015, 0.4918, 0.603], ["Ga", 0.1761, 0.8376, 0.6029], ["Ga", 0.0075, 0.9966, 0.6039], ["Ga", 0.1639, 0.3278, 0.603], ["Ga", 0.3346, 0.6649, 0.6018], ["Ga", 0.3429, 0.1634, 0.603], ["Ga", 0.5045, 0.5024, 0.6029], ["Ga", 0.6723, 0.835, 0.6], ["Ga", 0.5057, 0.0036, 0.5969], ["Ga", 0.6711, 0.3327, 0.6064], ["Ga", 0.8414, 0.6702, 0.6023], ["Ga", 0.8359, 0.1667, 0.6012], ["N", 0.1692, 0.6651, 0.5906], ["N", 0.3378, 1.0, 0.5865], ["N", 0.1744, 0.1645, 0.5909], ["N", 0.3344, 0.4986, 0.5907], ["N", 0.5024, 0.8292, 0.5883], ["N", 0.5061, 0.336, 0.591], ["N", 0.6709, 0.6683, 0.5893], ["N", 0.8402, 0.9989, 0.5895], ["N", 0.6716, 0.1717, 0.5884], ["N", 0.8352, 0.499, 0.5906], ["N", 0.0089, 0.8335, 0.5884], ["N", 0.0014, 0.3273, 0.5868], ["Ga", 0.1661, 0.6665, 0.5474], ["Ga", 0.3323, 1.0, 0.5456], ["Ga", 0.1676, 0.1661, 0.5478], ["Ga", 0.333, 0.4991, 0.5474], ["Ga", 0.4999, 0.832, 0.5458], ["Ga", 0.5014, 0.3333, 0.5479], ["Ga", 0.6675, 0.6664, 0.5468], ["Ga", 0.8354, 0.0006, 0.5469], ["Ga", 0.6686, 0.1694, 0.5464], ["Ga", 0.8332, 0.4992, 0.548], ["Ga", 0.0014, 0.8336, 0.5469], ["Ga", 0.0003, 0.3328, 0.5462], ["N", 0.0, 0.5, 0.5334], ["N", 0.1667, 0.8333, 0.5334], ["N", 0.0, 0.0, 0.5334], ["N", 0.1667, 0.3333, 0.5334], ["N", 0.3333, 0.6667, 0.5334], ["N", 0.3333, 0.1667, 0.5334], ["N", 0.5, 0.5, 0.5334], ["N", 0.6667, 0.8333, 0.5334], ["N", 0.5, 0.0, 0.5334], ["N", 0.6667, 0.3333, 0.5334], ["N", 0.8333, 0.6667, 0.5334], ["N", 0.8333, 0.1667, 0.5334], ["Ga", 0.0, 0.5, 0.4914], ["Ga", 0.1667, 0.8333, 0.4914], ["Ga", 0.0, 0.0, 0.4914], ["Ga", 0.1667, 0.3333, 0.4914], ["Ga", 0.3333, 0.6667, 0.4914], ["Ga", 0.3333, 0.1667, 0.4914], ["Ga", 0.5, 0.5, 0.4914], ["Ga", 0.6667, 0.8333, 0.4914], ["Ga", 0.5, 0.0, 0.4914], ["Ga", 0.6667, 0.3333, 0.4914], ["Ga", 0.8333, 0.6667, 0.4914], ["Ga", 0.8333, 0.1667, 0.4914], ["N", 0.1667, 0.6667, 0.4776], ["N", 0.3333, 1.0, 0.4776], ["N", 0.1667, 0.1667, 0.4776], ["N", 0.3333, 0.5, 0.4776], ["N", 0.5, 0.8333, 0.4776], ["N", 0.5, 0.3333, 0.4776], ["N", 0.6667, 0.6667, 0.4776], ["N", 0.8333, 1.0, 0.4776], ["N", 0.6667, 0.1667, 0.4776], ["N", 0.8333, 0.5, 0.4776], ["N", 0.0, 0.8333, 0.4776], ["N", 1.0, 0.3333, 0.4776], ["Ga", 0.1667, 0.6667, 0.4356], ["Ga", 0.3333, 1.0, 0.4356], ["Ga", 0.1667, 0.1667, 0.4356], ["Ga", 0.3333, 0.5, 0.4356], ["Ga", 0.5, 0.8333, 0.4356], ["Ga", 0.5, 0.3333, 0.4356], ["Ga", 0.6667, 0.6667, 0.4356], ["Ga", 0.8333, 1.0, 0.4356], ["Ga", 0.6667, 0.1667, 0.4356], ["Ga", 0.8333, 0.5, 0.4356], ["Ga", 0.0, 0.8333, 0.4356], ["Ga", 1.0, 0.3333, 0.4356], ["N", 0.0, 0.5, 0.4218], ["N", 0.1667, 0.8333, 0.4218], ["N", 0.0, 0.0, 0.4218], ["N", 0.1667, 0.3333, 0.4218], ["N", 0.3333, 0.6667, 0.4218], ["N", 0.3333, 0.1667, 0.4218], ["N", 0.5, 0.5, 0.4218], ["N", 0.6667, 0.8333, 0.4218], ["N", 0.5, 0.0, 0.4218], ["N", 0.6667, 0.3333, 0.4218], ["N", 0.8333, 0.6667, 0.4218], ["N", 0.8333, 0.1667, 0.4218], ["Ga", 0.0, 0.5, 0.3797], ["Ga", 0.1667, 0.8333, 0.3797], ["Ga", 0.0, 0.0, 0.3797], ["Ga", 0.1667, 0.3333, 0.3797], ["Ga", 0.3333, 0.6667, 0.3797], ["Ga", 0.3333, 0.1667, 0.3797], ["Ga", 0.5, 0.5, 0.3797], ["Ga", 0.6667, 0.8333, 0.3797], ["Ga", 0.5, 0.0, 0.3797], ["Ga", 0.6667, 0.3333, 0.3797], ["Ga", 0.8333, 0.6667, 0.3797], ["Ga", 0.8333, 0.1667, 0.3797], ["N", 0.1667, 0.6667, 0.366], ["N", 0.3333, 1.0, 0.366], ["N", 0.1667, 0.1667, 0.366], ["N", 0.3333, 0.5, 0.366], ["N", 0.5, 0.8333, 0.366], ["N", 0.5, 0.3333, 0.366], ["N", 0.6667, 0.6667, 0.366], ["N", 0.8333, 1.0, 0.366], ["N", 0.6667, 0.1667, 0.366], ["N", 0.8333, 0.5, 0.366], ["N", 0.0, 0.8333, 0.366], ["N", 1.0, 0.3333, 0.366], ["H", 0.3333, 1.0, 0.3441], ["H", 0.1667, 0.1667, 0.3441], ["H", 0.3333, 0.5, 0.3441], ["H", 0.5, 0.8333, 0.3441], ["H", 0.6667, 0.6667, 0.3441], ["H", 0.6667, 0.1667, 0.3441], ["H", 0.8333, 0.5, 0.3441], ["H", 0.0, 0.8333, 0.3441], ["H", 1.0, 0.3333, 0.3441], ["Ga", 0.9954, 0.5029, 0.0047], ["Ga", 0.1489, 0.8256, 0.9989], ["Ga", 0.9936, 0.0005, 0.0013], ["Ga", 0.1649, 0.3371, 0.9985], ["Ga", 0.3312, 0.6686, 0.0002], ["Ga", 0.3288, 0.1675, 0.0068], ["Ga", 0.4972, 0.5029, 0.0011], ["Ga", 0.6585, 0.8358, 0.0018], ["Ga", 0.4954, 0.0006, 0.0008], ["Ga", 0.6679, 0.3391, 0.998], ["Ga", 0.8283, 0.6808, 0.001], ["Ga", 0.8258, 0.1639, 0.0003], ["N", 0.1627, 0.6677, 0.014], ["N", 0.3231, 0.9954, 0.0112], ["N", 0.1626, 0.1701, 0.0135], ["N", 0.3287, 0.5006, 0.0144], ["N", 0.4913, 0.8351, 0.0157], ["N", 0.4983, 0.3343, 0.0133], ["N", 0.6592, 0.668, 0.0148], ["N", 0.8291, 0.0005, 0.0155], ["N", 0.6599, 0.1709, 0.0139], ["N", 0.8306, 0.5086, 0.0132], ["N", 0.9965, 0.8381, 0.0158], ["N", 0.996, 0.3338, 0.0123], ["Ga", 0.1676, 0.6677, 0.0563], ["Ga", 0.3323, 0.9974, 0.0561], ["Ga", 0.1642, 0.167, 0.0565], ["Ga", 0.3328, 0.5004, 0.0559], ["Ga", 0.4992, 0.8332, 0.0566], ["Ga", 0.502, 0.3351, 0.0563], ["Ga", 0.6661, 0.6674, 0.0565], ["Ga", 0.8326, 0.9996, 0.0565], ["Ga", 0.666, 0.1674, 0.0557], ["Ga", 0.8321, 0.5012, 0.0561], ["Ga", 0.9998, 0.8339, 0.0567], ["Ga", 0.9996, 0.3322, 0.0559], ["N", 0.0, 0.5, 0.0696], ["N", 0.1667, 0.8333, 0.0696], ["N", 0.0, 0.0, 0.0696], ["N", 0.1667, 0.3333, 0.0696], ["N", 0.3333, 0.6667, 0.0696], ["N", 0.3333, 0.1667, 0.0696], ["N", 0.5, 0.5, 0.0696], ["N", 0.6667, 0.8333, 0.0696], ["N", 0.5, 0.0, 0.0696], ["N", 0.6667, 0.3333, 0.0696], ["N", 0.8333, 0.6667, 0.0696], ["N", 0.8333, 0.1667, 0.0696], ["Ga", 0.0, 0.5, 0.1116], ["Ga", 0.1667, 0.8333, 0.1116], ["Ga", 0.0, 0.0, 0.1116], ["Ga", 0.1667, 0.3333, 0.1116], ["Ga", 0.3333, 0.6667, 0.1116], ["Ga", 0.3333, 0.1667, 0.1116], ["Ga", 0.5, 0.5, 0.1116], ["Ga", 0.6667, 0.8333, 0.1116], ["Ga", 0.5, 0.0, 0.1116], ["Ga", 0.6667, 0.3333, 0.1116], ["Ga", 0.8333, 0.6667, 0.1116], ["Ga", 0.8333, 0.1667, 0.1116], ["N", 0.1667, 0.6667, 0.1254], ["N", 0.3333, 1.0, 0.1254], ["N", 0.1667, 0.1667, 0.1254], ["N", 0.3333, 0.5, 0.1254], ["N", 0.5, 0.8333, 0.1254], ["N", 0.5, 0.3333, 0.1254], ["N", 0.6667, 0.6667, 0.1254], ["N", 0.8333, 1.0, 0.1254], ["N", 0.6667, 0.1667, 0.1254], ["N", 0.8333, 0.5, 0.1254], ["N", 0.0, 0.8333, 0.1254], ["N", 1.0, 0.3333, 0.1254], ["Ga", 0.1667, 0.6667, 0.1675], ["Ga", 0.3333, 1.0, 0.1675], ["Ga", 0.1667, 0.1667, 0.1675], ["Ga", 0.3333, 0.5, 0.1675], ["Ga", 0.5, 0.8333, 0.1675], ["Ga", 0.5, 0.3333, 0.1675], ["Ga", 0.6667, 0.6667, 0.1675], ["Ga", 0.8333, 1.0, 0.1675], ["Ga", 0.6667, 0.1667, 0.1675], ["Ga", 0.8333, 0.5, 0.1675], ["Ga", 0.0, 0.8333, 0.1675], ["Ga", 1.0, 0.3333, 0.1675], ["N", 0.0, 0.5, 0.1812], ["N", 0.1667, 0.8333, 0.1812], ["N", 0.0, 0.0, 0.1812], ["N", 0.1667, 0.3333, 0.1812], ["N", 0.3333, 0.6667, 0.1812], ["N", 0.3333, 0.1667, 0.1812], ["N", 0.5, 0.5, 0.1812], ["N", 0.6667, 0.8333, 0.1812], ["N", 0.5, 0.0, 0.1812], ["N", 0.6667, 0.3333, 0.1812], ["N", 0.8333, 0.6667, 0.1812], ["N", 0.8333, 0.1667, 0.1812], ["Ga", 0.0, 0.5, 0.2233], ["Ga", 0.1667, 0.8333, 0.2233], ["Ga", 0.0, 0.0, 0.2233], ["Ga", 0.1667, 0.3333, 0.2233], ["Ga", 0.3333, 0.6667, 0.2233], ["Ga", 0.3333, 0.1667, 0.2233], ["Ga", 0.5, 0.5, 0.2233], ["Ga", 0.6667, 0.8333, 0.2233], ["Ga", 0.5, 0.0, 0.2233], ["Ga", 0.6667, 0.3333, 0.2233], ["Ga", 0.8333, 0.6667, 0.2233], ["Ga", 0.8333, 0.1667, 0.2233], ["N", 0.1667, 0.6667, 0.237], ["N", 0.3333, 1.0, 0.237], ["N", 0.1667, 0.1667, 0.237], ["N", 0.3333, 0.5, 0.237], ["N", 0.5, 0.8333, 0.237], ["N", 0.5, 0.3333, 0.237], ["N", 0.6667, 0.6667, 0.237], ["N", 0.8333, 1.0, 0.237], ["N", 0.6667, 0.1667, 0.237], ["N", 0.8333, 0.5, 0.237], ["N", 0.0, 0.8333, 0.237], ["N", 1.0, 0.3333, 0.237], ["H", 0.3333, 1.0, 0.259], ["H", 0.1667, 0.1667, 0.259], ["H", 0.3333, 0.5, 0.259], ["H", 0.5, 0.8333, 0.259], ["H", 0.6667, 0.6667, 0.259], ["H", 0.6667, 0.1667, 0.259], ["H", 0.8333, 0.5, 0.259], ["H", 0.0, 0.8333, 0.259], ["H", 1.0, 0.3333, 0.259], ["O", 0.9664, 0.8249, 0.836], ["Hf", 0.4132, 0.8083, 0.9318], ["O", 0.5579, 0.5129, 0.7488], ["B", 0.1976, 0.1733, 0.8341], ["B", 0.949, 0.8288, 0.6532], ["O", 0.223, 0.6616, 0.8236], ["O", 0.1627, 0.3778, 0.9075], ["O", 0.7769, 0.3121, 0.7472], ["N", 0.0986, 0.7145, 0.8563], ["N", 0.809, 0.1324, 0.9099], ["Hf", 0.6386, 0.6833, 0.9372], ["B", 0.4468, 0.387, 0.7413], ["O", 0.8578, 0.7064, 0.6408], ["O", 0.2118, 0.8927, 0.7124], ["B", 0.7057, 0.8607, 0.7872], ["B", 0.7285, 0.203, 0.729], ["B", 0.894, 0.8834, 0.9486], ["N", 0.3424, 0.7757, 0.6973], ["Hf", 0.7684, 0.3275, 0.7905], ["N", 0.7734, 0.114, 0.9625], ["O", 0.4889, 0.97, 0.6372], ["O", 0.0793, 0.771, 0.9621], ["O", 0.241, 0.769, 0.9126], ["O", 0.2293, 0.8793, 0.6408], ["B", 0.9964, 0.7604, 0.8572], ["Hf", 0.7143, 0.9369, 0.8924], ["B", 0.6213, 0.9486, 0.7459], ["N", 0.8379, 0.7329, 0.96], ["O", 0.731, 0.3587, 0.9111], ["O", 0.6518, 0.8079, 0.8134], ["Hf", 0.5037, 0.2329, 0.6805], ["Hf", 0.4208, 0.0709, 0.8193], ["Hf", 0.7151, 0.6853, 0.7343], ["O", 0.0036, 0.9614, 0.643], ["B", 0.9335, 0.6825, 0.6948], ["B", 0.1902, 0.9673, 0.7646], ["O", 0.9834, 0.3035, 0.9442], ["B", 0.3523, 0.4328, 0.9551], ["O", 0.3272, 0.3775, 0.7316], ["O", 0.7677, 0.806, 0.8695], ["O", 0.4102, 0.6704, 0.7347], ["B", 0.9485, 0.1601, 0.691], ["O", 0.4409, 0.913, 0.7946], ["O", 0.6424, 0.8809, 0.6451], ["B", 0.8548, 0.1817, 0.9381], ["O", 0.6843, 0.6143, 0.9025], ["O", 0.5352, 0.9725, 0.8938], ["B", 0.0392, 0.3476, 0.6525], ["N", 0.9905, 0.4338, 0.6404], ["O", 0.3182, 0.6706, 0.9615], ["O", 0.3955, 0.0024, 0.6788], ["N", 0.0486, 0.1678, 0.7118], ["O", 0.8263, 0.4754, 0.8207], ["O", 0.8478, 0.9587, 0.788], ["O", 0.0562, 0.2617, 0.7709], ["B", 0.1146, 0.3441, 0.9354], ["O", 0.056, 0.1115, 0.8357], ["Hf", 0.7159, 0.2163, 0.8846], ["N", 0.3436, 0.0304, 0.7675], ["B", 0.3567, 0.9907, 0.6486], ["B", 0.4776, 0.7016, 0.7611], ["O", 0.2736, 0.5384, 0.6814], ["B", 0.2332, 0.7584, 0.8444], ["N", 0.472, 0.9145, 0.7419], ["B", 0.4743, 0.9845, 0.8676], ["O", 0.1358, 0.0435, 0.7497], ["O", 0.2634, 0.0997, 0.8281], ["N", 0.2127, 0.3562, 0.9576], ["B", 0.7873, 0.9004, 0.7005], ["O", 0.6793, 0.3694, 0.9597], ["B", 0.1086, 0.416, 0.8851], ["N", 0.3751, 0.8666, 0.8502], ["O", 0.8281, 0.7121, 0.7729], ["N", 0.9212, 0.7175, 0.8841], ["O", 0.5356, 0.7506, 0.9099], ["O", 0.4523, 0.2638, 0.7442], ["O", 0.0178, 0.464, 0.8884], ["O", 0.9915, 0.9988, 0.9619], ["B", 0.4138, 0.9447, 0.7677], ["O", 0.1068, 0.4609, 0.7442], ["O", 0.674, 0.3215, 0.6471], ["Hf", 0.0053, 0.4948, 0.8323], ["B", 0.7592, 0.0171, 0.6556], ["Hf", 0.1309, 0.0239, 0.706], ["B", 0.9612, 0.7703, 0.7755], ["B", 0.4529, 0.1843, 0.767], ["N", 0.0974, 0.8371, 0.777], ["N", 0.546, 0.2285, 0.7908], ["O", 0.3909, 0.7258, 0.6474], ["N", 0.5687, 0.4378, 0.6877], ["O", 0.2846, 0.3168, 0.8389], ["N", 0.0016, 0.4249, 0.7934], ["Hf", 0.9441, 0.087, 0.7515], ["B", 0.4029, 0.7835, 0.7247], ["O", 0.5161, 0.9843, 0.9596], ["N", 0.5364, 0.125, 0.8571], ["N", 0.9803, 0.2993, 0.6822], ["N", 0.4878, 0.5032, 0.9593], ["O", 0.6725, 0.7728, 0.6989], ["Hf", 0.4349, 0.7338, 0.822], ["B", 0.0589, 0.3896, 0.7699], ["O", 0.8745, 0.9111, 0.7237], ["O", 0.3028, 0.1687, 0.6908], ["O", 0.3894, 0.5634, 0.8442], ["O", 0.399, 0.1334, 0.6398], ["B", 0.7927, 0.1538, 0.8359], ["B", 0.507, 0.8605, 0.6444], ["B", 0.769, 0.4288, 0.937], ["O", 0.9521, 0.5842, 0.6825], ["O", 0.1244, 0.3036, 0.6414], ["B", 0.6474, 0.9818, 0.96], ["O", 0.8554, 0.2835, 0.8511], ["N", 0.6303, 0.8453, 0.9617], ["O", 0.9862, 0.8208, 0.6821], ["B", 0.9418, 0.6853, 0.9538], ["O", 0.6789, 0.2202, 0.7017], ["O", 0.7578, 0.1555, 0.8081], ["B", 0.5463, 0.4944, 0.6651], ["B", 0.2801, 0.4318, 0.8465], ["Hf", 0.8494, 0.3861, 0.6721], ["O", 0.8282, 0.8826, 0.9235], ["Hf", 0.8724, 0.9372, 0.8333], ["B", 0.31, 0.8898, 0.6966], ["Hf", 0.0445, 0.6464, 0.9029], ["O", 0.5171, 0.5387, 0.6422], ["O", 0.1521, 0.419, 0.8572], ["O", 0.7959, 0.1304, 0.6398], ["N", 0.7631, 0.033, 0.853], ["B", 0.3289, 0.6729, 0.6761], ["Hf", 0.1793, 0.3954, 0.7133], ["N", 0.8277, 0.0223, 0.6819], ["N", 0.6262, 0.8235, 0.7603], ["B", 0.7895, 0.7096, 0.8856], ["N", 0.741, 0.0779, 0.7392], ["O", 0.8602, 0.6554, 0.719], ["O", 0.4095, 0.6382, 0.7847], ["N", 0.9042, 0.558, 0.9394]]}, "structure_after_r2scan": {"lattice_angstrom": [[9.567, 5.524, 0.0], [-9.567, 5.524, 0.0], [0.0, 0.0, 46.529]], "sites_fractional": [["Ga", 0.0009, 0.4906, 0.6038], ["Ga", 0.1738, 0.8364, 0.6019], ["Ga", 0.0057, 0.9955, 0.6036], ["Ga", 0.1634, 0.3277, 0.6035], ["Ga", 0.3367, 0.6658, 0.6035], ["Ga", 0.3406, 0.1632, 0.6028], ["Ga", 0.504, 0.501, 0.6031], ["Ga", 0.6729, 0.8342, 0.6015], ["Ga", 0.5061, 0.0013, 0.5993], ["Ga", 0.6712, 0.3301, 0.6069], ["Ga", 0.84, 0.6695, 0.6024], ["Ga", 0.8362, 0.1647, 0.6014], ["N", 0.1699, 0.6643, 0.5908], ["N", 0.3398, 1.0, 0.587], ["N", 0.1729, 0.1642, 0.5905], ["N", 0.3343, 0.4984, 0.5908], ["N", 0.503, 0.8281, 0.5884], ["N", 0.5059, 0.3343, 0.591], ["N", 0.6697, 0.667, 0.5893], ["N", 0.8393, 0.9966, 0.5888], ["N", 0.6712, 0.1696, 0.5886], ["N", 0.8346, 0.4982, 0.5908], ["N", 0.0073, 0.8324, 0.5879], ["N", 0.0013, 0.3266, 0.5869], ["Ga", 0.1667, 0.6661, 0.5479], ["Ga", 0.3335, 0.0001, 0.5462], ["Ga", 0.1673, 0.1663, 0.548], ["Ga", 0.3329, 0.4995, 0.5479], ["Ga", 0.5001, 0.832, 0.5466], ["Ga", 0.5016, 0.3333, 0.5482], ["Ga", 0.6673, 0.6669, 0.5472], ["Ga", 0.8347, 0.9999, 0.5471], ["Ga", 0.668, 0.1687, 0.5471], ["Ga", 0.833, 0.4991, 0.5484], ["Ga", 0.0009, 0.8335, 0.5469], ["Ga", 0.0002, 0.3325, 0.5465], ["N", 0.0, 0.5, 0.5334], ["N", 0.1667, 0.8333, 0.5334], ["N", 0.0, 0.0, 0.5334], ["N", 0.1667, 0.3333, 0.5334], ["N", 0.3333, 0.6667, 0.5334], ["N", 0.3333, 0.1667, 0.5334], ["N", 0.5, 0.5, 0.5334], ["N", 0.6667, 0.8333, 0.5334], ["N", 0.5, 0.0, 0.5334], ["N", 0.6667, 0.3333, 0.5334], ["N", 0.8333, 0.6667, 0.5334], ["N", 0.8333, 0.1667, 0.5334], ["Ga", 0.0, 0.5, 0.4914], ["Ga", 0.1667, 0.8333, 0.4914], ["Ga", 0.0, 0.0, 0.4914], ["Ga", 0.1667, 0.3333, 0.4914], ["Ga", 0.3333, 0.6667, 0.4914], ["Ga", 0.3333, 0.1667, 0.4914], ["Ga", 0.5, 0.5, 0.4914], ["Ga", 0.6667, 0.8333, 0.4914], ["Ga", 0.5, 0.0, 0.4914], ["Ga", 0.6667, 0.3333, 0.4914], ["Ga", 0.8333, 0.6667, 0.4914], ["Ga", 0.8333, 0.1667, 0.4914], ["N", 0.1667, 0.6667, 0.4776], ["N", 0.3333, 1.0, 0.4776], ["N", 0.1667, 0.1667, 0.4776], ["N", 0.3333, 0.5, 0.4776], ["N", 0.5, 0.8333, 0.4776], ["N", 0.5, 0.3333, 0.4776], ["N", 0.6667, 0.6667, 0.4776], ["N", 0.8333, 1.0, 0.4776], ["N", 0.6667, 0.1667, 0.4776], ["N", 0.8333, 0.5, 0.4776], ["N", 0.0, 0.8333, 0.4776], ["N", 1.0, 0.3333, 0.4776], ["Ga", 0.1667, 0.6667, 0.4356], ["Ga", 0.3333, 1.0, 0.4356], ["Ga", 0.1667, 0.1667, 0.4356], ["Ga", 0.3333, 0.5, 0.4356], ["Ga", 0.5, 0.8333, 0.4356], ["Ga", 0.5, 0.3333, 0.4356], ["Ga", 0.6667, 0.6667, 0.4356], ["Ga", 0.8333, 1.0, 0.4356], ["Ga", 0.6667, 0.1667, 0.4356], ["Ga", 0.8333, 0.5, 0.4356], ["Ga", 0.0, 0.8333, 0.4356], ["Ga", 1.0, 0.3333, 0.4356], ["N", 0.0, 0.5, 0.4218], ["N", 0.1667, 0.8333, 0.4218], ["N", 0.0, 0.0, 0.4218], ["N", 0.1667, 0.3333, 0.4218], ["N", 0.3333, 0.6667, 0.4218], ["N", 0.3333, 0.1667, 0.4218], ["N", 0.5, 0.5, 0.4218], ["N", 0.6667, 0.8333, 0.4218], ["N", 0.5, 0.0, 0.4218], ["N", 0.6667, 0.3333, 0.4218], ["N", 0.8333, 0.6667, 0.4218], ["N", 0.8333, 0.1667, 0.4218], ["Ga", 0.0, 0.5, 0.3797], ["Ga", 0.1667, 0.8333, 0.3797], ["Ga", 0.0, 0.0, 0.3797], ["Ga", 0.1667, 0.3333, 0.3797], ["Ga", 0.3333, 0.6667, 0.3797], ["Ga", 0.3333, 0.1667, 0.3797], ["Ga", 0.5, 0.5, 0.3797], ["Ga", 0.6667, 0.8333, 0.3797], ["Ga", 0.5, 0.0, 0.3797], ["Ga", 0.6667, 0.3333, 0.3797], ["Ga", 0.8333, 0.6667, 0.3797], ["Ga", 0.8333, 0.1667, 0.3797], ["N", 0.1667, 0.6667, 0.366], ["N", 0.3333, 1.0, 0.366], ["N", 0.1667, 0.1667, 0.366], ["N", 0.3333, 0.5, 0.366], ["N", 0.5, 0.8333, 0.366], ["N", 0.5, 0.3333, 0.366], ["N", 0.6667, 0.6667, 0.366], ["N", 0.8333, 1.0, 0.366], ["N", 0.6667, 0.1667, 0.366], ["N", 0.8333, 0.5, 0.366], ["N", 0.0, 0.8333, 0.366], ["N", 1.0, 0.3333, 0.366], ["H", 0.3333, 1.0, 0.3441], ["H", 0.1667, 0.1667, 0.3441], ["H", 0.3333, 0.5, 0.3441], ["H", 0.5, 0.8333, 0.3441], ["H", 0.6667, 0.6667, 0.3441], ["H", 0.6667, 0.1667, 0.3441], ["H", 0.8333, 0.5, 0.3441], ["H", 0.0, 0.8333, 0.3441], ["H", 1.0, 0.3333, 0.3441], ["Ga", 0.9939, 0.5119, 0.9946], ["Ga", 0.1571, 0.8317, 1.0], ["Ga", 0.9952, 0.0004, 0.0009], ["Ga", 0.1654, 0.3389, 0.9978], ["Ga", 0.3292, 0.6669, 0.0006], ["Ga", 0.3301, 0.1695, 0.0065], ["Ga", 0.4974, 0.5028, 0.0012], ["Ga", 0.6591, 0.8361, 0.001], ["Ga", 0.497, 0.9999, 0.0004], ["Ga", 0.6712, 0.3388, 0.9986], ["Ga", 0.8306, 0.6787, 0.0006], ["Ga", 0.8281, 0.165, 0.9986], ["N", 0.1599, 0.6665, 0.0132], ["N", 0.3285, 0.9998, 0.0121], ["N", 0.1632, 0.1708, 0.0135], ["N", 0.3296, 0.499, 0.0146], ["N", 0.4923, 0.8346, 0.0157], ["N", 0.5008, 0.3347, 0.0133], ["N", 0.6615, 0.6696, 0.0141], ["N", 0.8302, 0.0013, 0.0149], ["N", 0.6618, 0.1692, 0.0137], ["N", 0.831, 0.5087, 0.0134], ["N", 0.9984, 0.8387, 0.0158], ["N", 0.9964, 0.3398, 0.0099], ["Ga", 0.1647, 0.6652, 0.055], ["Ga", 0.3328, 0.9977, 0.0561], ["Ga", 0.164, 0.1673, 0.0562], ["Ga", 0.3324, 0.5, 0.0559], ["Ga", 0.499, 0.833, 0.0564], ["Ga", 0.5027, 0.3353, 0.0562], ["Ga", 0.6668, 0.6677, 0.056], ["Ga", 0.8327, 0.0002, 0.0559], ["Ga", 0.6665, 0.1671, 0.0553], ["Ga", 0.8342, 0.5015, 0.055], ["Ga", 0.9995, 0.8337, 0.0565], ["Ga", 0.9993, 0.3351, 0.0539], ["N", 0.0, 0.5, 0.0696], ["N", 0.1667, 0.8333, 0.0696], ["N", 0.0, 0.0, 0.0696], ["N", 0.1667, 0.3333, 0.0696], ["N", 0.3333, 0.6667, 0.0696], ["N", 0.3333, 0.1667, 0.0696], ["N", 0.5, 0.5, 0.0696], ["N", 0.6667, 0.8333, 0.0696], ["N", 0.5, 0.0, 0.0696], ["N", 0.6667, 0.3333, 0.0696], ["N", 0.8333, 0.6667, 0.0696], ["N", 0.8333, 0.1667, 0.0696], ["Ga", 0.0, 0.5, 0.1116], ["Ga", 0.1667, 0.8333, 0.1116], ["Ga", 0.0, 0.0, 0.1116], ["Ga", 0.1667, 0.3333, 0.1116], ["Ga", 0.3333, 0.6667, 0.1116], ["Ga", 0.3333, 0.1667, 0.1116], ["Ga", 0.5, 0.5, 0.1116], ["Ga", 0.6667, 0.8333, 0.1116], ["Ga", 0.5, 0.0, 0.1116], ["Ga", 0.6667, 0.3333, 0.1116], ["Ga", 0.8333, 0.6667, 0.1116], ["Ga", 0.8333, 0.1667, 0.1116], ["N", 0.1667, 0.6667, 0.1254], ["N", 0.3333, 1.0, 0.1254], ["N", 0.1667, 0.1667, 0.1254], ["N", 0.3333, 0.5, 0.1254], ["N", 0.5, 0.8333, 0.1254], ["N", 0.5, 0.3333, 0.1254], ["N", 0.6667, 0.6667, 0.1254], ["N", 0.8333, 1.0, 0.1254], ["N", 0.6667, 0.1667, 0.1254], ["N", 0.8333, 0.5, 0.1254], ["N", 0.0, 0.8333, 0.1254], ["N", 1.0, 0.3333, 0.1254], ["Ga", 0.1667, 0.6667, 0.1675], ["Ga", 0.3333, 1.0, 0.1675], ["Ga", 0.1667, 0.1667, 0.1675], ["Ga", 0.3333, 0.5, 0.1675], ["Ga", 0.5, 0.8333, 0.1675], ["Ga", 0.5, 0.3333, 0.1675], ["Ga", 0.6667, 0.6667, 0.1675], ["Ga", 0.8333, 1.0, 0.1675], ["Ga", 0.6667, 0.1667, 0.1675], ["Ga", 0.8333, 0.5, 0.1675], ["Ga", 0.0, 0.8333, 0.1675], ["Ga", 1.0, 0.3333, 0.1675], ["N", 0.0, 0.5, 0.1812], ["N", 0.1667, 0.8333, 0.1812], ["N", 0.0, 0.0, 0.1812], ["N", 0.1667, 0.3333, 0.1812], ["N", 0.3333, 0.6667, 0.1812], ["N", 0.3333, 0.1667, 0.1812], ["N", 0.5, 0.5, 0.1812], ["N", 0.6667, 0.8333, 0.1812], ["N", 0.5, 0.0, 0.1812], ["N", 0.6667, 0.3333, 0.1812], ["N", 0.8333, 0.6667, 0.1812], ["N", 0.8333, 0.1667, 0.1812], ["Ga", 0.0, 0.5, 0.2233], ["Ga", 0.1667, 0.8333, 0.2233], ["Ga", 0.0, 0.0, 0.2233], ["Ga", 0.1667, 0.3333, 0.2233], ["Ga", 0.3333, 0.6667, 0.2233], ["Ga", 0.3333, 0.1667, 0.2233], ["Ga", 0.5, 0.5, 0.2233], ["Ga", 0.6667, 0.8333, 0.2233], ["Ga", 0.5, 0.0, 0.2233], ["Ga", 0.6667, 0.3333, 0.2233], ["Ga", 0.8333, 0.6667, 0.2233], ["Ga", 0.8333, 0.1667, 0.2233], ["N", 0.1667, 0.6667, 0.237], ["N", 0.3333, 1.0, 0.237], ["N", 0.1667, 0.1667, 0.237], ["N", 0.3333, 0.5, 0.237], ["N", 0.5, 0.8333, 0.237], ["N", 0.5, 0.3333, 0.237], ["N", 0.6667, 0.6667, 0.237], ["N", 0.8333, 1.0, 0.237], ["N", 0.6667, 0.1667, 0.237], ["N", 0.8333, 0.5, 0.237], ["N", 0.0, 0.8333, 0.237], ["N", 1.0, 0.3333, 0.237], ["H", 0.3333, 1.0, 0.259], ["H", 0.1667, 0.1667, 0.259], ["H", 0.3333, 0.5, 0.259], ["H", 0.5, 0.8333, 0.259], ["H", 0.6667, 0.6667, 0.259], ["H", 0.6667, 0.1667, 0.259], ["H", 0.8333, 0.5, 0.259], ["H", 0.0, 0.8333, 0.259], ["H", 1.0, 0.3333, 0.259], ["O", 0.9771, 0.8103, 0.8381], ["Hf", 0.4118, 0.7869, 0.9317], ["O", 0.557, 0.5146, 0.7498], ["B", 0.2078, 0.16, 0.8361], ["B", 0.9456, 0.8299, 0.6532], ["O", 0.2347, 0.66, 0.8254], ["O", 0.1636, 0.3494, 0.9063], ["O", 0.7661, 0.3015, 0.7504], ["N", 0.1048, 0.6973, 0.8597], ["N", 0.8039, 0.1372, 0.9076], ["Hf", 0.6419, 0.6729, 0.937], ["B", 0.4412, 0.3876, 0.7448], ["O", 0.8523, 0.7083, 0.6405], ["O", 0.2058, 0.8832, 0.7129], ["B", 0.7114, 0.8525, 0.7877], ["B", 0.7234, 0.1965, 0.7315], ["B", 0.8993, 0.8813, 0.9482], ["N", 0.3464, 0.7766, 0.6976], ["Hf", 0.7647, 0.3228, 0.7941], ["N", 0.7692, 0.1067, 0.9609], ["O", 0.509, 0.9705, 0.638], ["O", 0.1061, 0.8039, 0.962], ["O", 0.2306, 0.7219, 0.9135], ["O", 0.2126, 0.877, 0.6402], ["B", 0.007, 0.7498, 0.8602], ["Hf", 0.7138, 0.9309, 0.8919], ["B", 0.6226, 0.9441, 0.7473], ["N", 0.8541, 0.7317, 0.959], ["O", 0.8101, 0.4186, 0.9137], ["O", 0.6584, 0.7906, 0.8132], ["Hf", 0.5025, 0.2271, 0.683], ["Hf", 0.4405, 0.0699, 0.8242], ["Hf", 0.7184, 0.6837, 0.7357], ["O", 0.0007, 0.9614, 0.6423], ["B", 0.9305, 0.6812, 0.6939], ["B", 0.1945, 0.964, 0.7669], ["O", 0.9862, 0.2879, 0.9433], ["B", 0.3559, 0.4231, 0.9548], ["O", 0.3241, 0.3812, 0.7343], ["O", 0.7759, 0.7975, 0.871], ["O", 0.4149, 0.671, 0.7347], ["B", 0.9499, 0.1571, 0.6919], ["O", 0.454, 0.9155, 0.7965], ["O", 0.6526, 0.8709, 0.6448], ["B", 0.8518, 0.1748, 0.9367], ["O", 0.6925, 0.6048, 0.9035], ["O", 0.5223, 0.9316, 0.8964], ["B", 0.0364, 0.3437, 0.6533], ["N", 0.983, 0.4259, 0.6406], ["O", 0.3154, 0.6513, 0.9624], ["O", 0.3775, 0.9932, 0.6773], ["N", 0.0507, 0.1687, 0.7128], ["O", 0.8282, 0.4492, 0.8301], ["O", 0.8532, 0.9536, 0.7887], ["O", 0.0462, 0.2682, 0.7695], ["B", 0.117, 0.3247, 0.9346], ["O", 0.0654, 0.0976, 0.8359], ["Hf", 0.7632, 0.2583, 0.8829], ["N", 0.3468, 0.0279, 0.7701], ["B", 0.3194, 0.9949, 0.6509], ["B", 0.4799, 0.6995, 0.7614], ["O", 0.2745, 0.5369, 0.6818], ["B", 0.2423, 0.7528, 0.847], ["N", 0.4732, 0.9119, 0.7434], ["B", 0.4861, 0.9778, 0.8715], ["O", 0.1378, 0.0412, 0.7524], ["O", 0.2768, 0.0872, 0.8335], ["N", 0.2158, 0.3447, 0.9571], ["B", 0.7916, 0.8975, 0.7015], ["O", 0.6967, 0.3548, 0.9596], ["B", 0.1154, 0.3932, 0.8839], ["N", 0.382, 0.8699, 0.8517], ["O", 0.8312, 0.7022, 0.7736], ["N", 0.9319, 0.7124, 0.8872], ["O", 0.531, 0.7224, 0.9108], ["O", 0.4416, 0.2641, 0.7496], ["O", 0.0179, 0.4346, 0.8874], ["O", 0.9917, 0.9988, 0.9617], ["B", 0.4188, 0.9438, 0.7699], ["O", 0.1013, 0.4688, 0.743], ["O", 0.6706, 0.3105, 0.6471], ["Hf", 0.0203, 0.486, 0.8328], ["B", 0.7676, 0.0092, 0.6557], ["Hf", 0.1294, 0.0203, 0.7095], ["B", 0.9653, 0.7626, 0.7757], ["B", 0.45, 0.1834, 0.7713], ["N", 0.1007, 0.8303, 0.7773], ["N", 0.5465, 0.2293, 0.7946], ["O", 0.3968, 0.7243, 0.6476], ["N", 0.5699, 0.4311, 0.6873], ["O", 0.2958, 0.306, 0.8386], ["N", 0.995, 0.4324, 0.7922], ["Hf", 0.9437, 0.0864, 0.753], ["B", 0.4042, 0.783, 0.7255], ["O", 0.5089, 0.9724, 0.9599], ["N", 0.5646, 0.1237, 0.8629], ["N", 0.9773, 0.2955, 0.6826], ["N", 0.4913, 0.4937, 0.9597], ["O", 0.6779, 0.7692, 0.6997], ["Hf", 0.4457, 0.7313, 0.8222], ["B", 0.0509, 0.3977, 0.7685], ["O", 0.8789, 0.9101, 0.725], ["O", 0.3059, 0.164, 0.6951], ["O", 0.4024, 0.5554, 0.8426], ["O", 0.3776, 0.1323, 0.641], ["B", 0.7963, 0.1344, 0.8356], ["B", 0.5175, 0.8592, 0.6451], ["B", 0.8086, 0.438, 0.9431], ["O", 0.9474, 0.5836, 0.6806], ["O", 0.1261, 0.3052, 0.6417], ["B", 0.6418, 0.9745, 0.9594], ["O", 0.8842, 0.2633, 0.8495], ["N", 0.6265, 0.8384, 0.961], ["O", 0.9832, 0.8206, 0.6818], ["B", 0.9712, 0.7002, 0.9573], ["O", 0.6734, 0.2161, 0.7038], ["O", 0.7465, 0.1431, 0.8095], ["B", 0.5447, 0.4882, 0.6653], ["B", 0.2953, 0.4238, 0.8456], ["Hf", 0.8459, 0.382, 0.6731], ["O", 0.8282, 0.8792, 0.9238], ["Hf", 0.881, 0.9199, 0.8339], ["B", 0.303, 0.8814, 0.6966], ["Hf", 0.035, 0.6139, 0.9034], ["O", 0.5149, 0.5318, 0.6422], ["O", 0.1676, 0.4119, 0.8566], ["O", 0.8052, 0.1213, 0.6395], ["N", 0.7654, 0.0109, 0.8519], ["B", 0.3326, 0.6717, 0.6768], ["Hf", 0.1783, 0.3957, 0.7147], ["N", 0.8316, 0.0178, 0.6827], ["N", 0.6297, 0.8195, 0.7611], ["B", 0.799, 0.7031, 0.8871], ["N", 0.741, 0.0731, 0.7402], ["O", 0.8594, 0.6515, 0.7184], ["O", 0.4087, 0.6371, 0.7849], ["N", 0.9446, 0.5556, 0.9546]]}, "definitions": "The barrier for holes is the channel's valence edge less the insulator's, and that for electrons is the insulator's conduction edge less the channel's. By our own rule, the glass's valence edge passes over one filled level for every 20 anions, which in oxides usually puts it 0.2 to 0.7 eV under the highest, and with nitrogen can put it further. Its conduction edge passes over up to as many empty levels that are spread over fewer than ten atoms.", "run_times": ["r²SCAN and HSE06 on the channel's crystal (4 atoms): 11 s on 16 vCPUs (Intel Xeon).", "melt, quench and vibrations of the glass with PET-MAD, 6 runs (122 atoms): 2,668 to 2,915 s each on 4 vCPUs (AMD EPYC).", "r²SCAN relaxation of the glass in the DFT code, 6 runs (122 atoms): 206 to 900 s each on 16 vCPUs (AMD EPYC).", "levels of the glass in the DFT code, once with HSE06 and twice with dielectric-dependent PBE0, 6 runs (122 atoms): 377 to 585 s each on 16 vCPUs (AMD EPYC, Intel Xeon).", "melt and quench of the insulator on the channel with PET-MAD, 10 runs (305 atoms): 1,310 to 2,922 s each on 16 vCPUs (AMD EPYC).", "r²SCAN relaxation of the stack in the DFT code, 10 runs (395 atoms): 509 to 1,805 s each on 16 vCPUs (Intel Xeon)."]}